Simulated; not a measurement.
{"formula": "Mg2Cd3TeS4", "space_group": "I-4m2", "property": "Bader charges", "method": {"name": "r²SCAN+rVV10, with Bader's analysis of the density", "program": "our DFT code", "known_error": "In our tests on over 100 crystals, our DFT code's and VASP's mean charges of an element differed by 0.01 e in the median, and by about 0.3 e at most, in perchlorates, where our DFT code's match a calculation with all the electrons."}, "notes": ["Sites are numbered by element in the order of the structure's list, and are given only where an element's atoms differ by 0.05 e or more.", "A Bader charge is not an oxidation state: in a salt it's usually smaller, and in an alloy it also counts how the atoms share the space.", "Our own script averages the atoms' charges, and gives any maximum of the density on a bond between two like atoms of a non-metal or metalloid to those atoms.", "The values leave out spin–orbit coupling.", "The remaining notes are on the crystal's structure and ground state.", "The gap in r²SCAN+rVV10 is typically 20 to 30% too narrow, by our tests."], "values": {"mean_charges_e": {"Mg": 1.68, "Cd": 0.82, "Te": -0.62, "S": -1.3}, "charges_of_unlike_sites_e": {"Cd1": 0.93, "Cd2": 0.77}, "mean_basin_volumes_Å3": {"Mg": 6.5, "Cd": 21.5, "Te": 41.0, "S": 34.5}}, "structure": {"cell": {"a": 4.211, "c": 28.911}, "sites": [["Mg", "4e", 0, 0, 0.4066], ["Cd", "2a", 0, 0, 0], ["Cd", "4e", 0, 0, 0.1875], ["Te", "2c", 0, 0.5, 0.25], ["S", "4f", 0, 0.5, 0.0495], ["S", "4f", 0, 0.5, 0.6375]], "relaxed_in": "r²SCAN+rVV10", "starting_structure": "a calculated one, made by putting other elements into a structure from the Materials Project or the Crystallography Open Database and relaxing it with the learned potential PET-OMat"}, "ground_state": {"method": "r²SCAN+rVV10", "program": "our DFT code", "energy_above_hull_meV_per_atom": 51, "magnetic_order": "none"}, "run_times": {"this_property": ["Our DFT code, r²SCAN+rVV10 single point with Bader charges (10 atoms, 243 k-points): 30 s on 4 vCPUs (Intel Xeon)."]}}